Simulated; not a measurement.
{"formula": "Sc3Ni4Al2", "space_group": "C2/m", "property": "orbital make-up of the electronic states", "method": {"name": "r²SCAN, with Löwdin's projections of the states", "program": "our DFT code", "known_error": "In our tests on 61 crystals, our DFT code and VASP agreed within 0.05 eV on a centre and 1 point on a share nine times in ten, but another choice of orbitals often changes a share by 10 to 60% of itself, and typically moves a centre by 0.1 eV, or by 0.3 for an early metal's d and 0.7 for a metal's p."}, "notes": ["Our DFT code projects the states on free atoms' orbitals, made orthogonal by Löwdin's method, and our own script averages over energy, so counts and shares are approximate.", "A shell's centre is the mean energy of the middle 80% of its filled states, over all its element's atoms, and its marks are the means around their 10% and 90% points. Its count includes its share of the bonds, so a formally empty shell has one too.", "Energies are from the Fermi level, and states are counted down to −12 eV, or −17 for Sc 3d and Al 3p. A shell may have gaps between its marks, so its centre is a mean and needn't be a level. Weight in a distant band can pull a mark far out, and the centre too.", "Densities of states are of both spins, and are converged to about 5%, except beside narrow peaks and in dips. Those at the Fermi level are averaged over about 0.1 eV, so beside a steep edge they take in its tail.", "The rest of the states lies in shells that aren't named, such as most elements' outer s, or in no orbital, as between the atoms. Most metals' empty p shells aren't projected on, so their neighbours' counts and shares take in part of that weight.", "The d shell of Sc is wide enough to take in part of the neighbours' states, so its weight in the filled states and at the Fermi level can be too high."], "values": {"filled_shells": {"Sc 3d": {"electrons_per_atom": 1.9, "centre_eV": -2.11, "lower_mark_eV": -4.5, "upper_mark_eV": -0.3}, "Ni 3d": {"electrons_per_atom": 8.9, "centre_eV": -2.11, "lower_mark_eV": -3.2, "upper_mark_eV": -1.1}, "Al 3p": {"electrons_per_atom": 2.7, "centre_eV": -2.94, "lower_mark_eV": -5.2, "upper_mark_eV": -0.5}}, "states_at_the_fermi_level_per_eV_per_atom": 0.61, "mean_states_per_eV_per_atom_in_ranges_from_the_fermi_level": {"−1.5 to 0 eV": 0.89, "−0.3 to 0 eV": 0.59, "0 to 0.3 eV": 0.59, "0 to 1.5 eV": 0.7}, "shares_at_the_fermi_level_percent": {"Sc 3d": 36, "Ni 3d": 30, "Al 3p": 17, "the rest": 17}, "states_at_the_fermi_level_per_eV_per_atom_of_its_element": {"Sc 3d": 0.66, "Ni 3d": 0.4, "Al 3p": 0.47}}, "structure": {"cell": {"a": 8.755, "b": 4.043, "c": 7.916, "beta": 94.46}, "sites": [["Sc", "2a", 0, 0, 0], ["Sc", "4i", 0.3681, 0, 0.6086], ["Ni", "4i", 0.0783, 0, 0.6339], ["Ni", "4i", 0.2793, 0, 0.9089], ["Al", "4i", 0.3272, 0, 0.2121]], "relaxed_in": "r²SCAN", "starting_structure": "a calculated one from the Alexandria database"}, "ground_state": {"method": "r²SCAN", "program": "our DFT code", "energy_above_hull_meV_per_atom": 60, "magnetic_order": "none"}, "notes_on_the_results": {"notes": ["Within 1.5 eV of the Fermi level the density of states, per eV and atom and averaged over about 0.1 eV, is highest (1.95) at −1.35 eV. Within 1.5 eV of the Fermi level it is lowest (0.56) at −0.25 eV."]}, "run_times": {"this_property": ["Our DFT code, r²SCAN single point with density of states (9 atoms, 500 k-points, 2,916-point k-mesh for the density of states): 35 s on 16 vCPUs (AMD EPYC)."]}}